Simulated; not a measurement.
{"formula": "Zr2Mo3Co", "space_group": "R-3m", "property": "Bader charges", "method": {"name": "r²SCAN, with Bader's analysis of the density", "program": "our DFT code", "known_error": "In our tests on over 100 crystals, our DFT code's and VASP's mean charges of an element differed by 0.01 e in the median, and by about 0.3 e at most, in perchlorates, where our DFT code's match a calculation with all the electrons."}, "notes": ["A Bader charge is not an oxidation state: in a salt it's usually smaller, and in an alloy it also counts how the atoms share the space.", "Our own script averages the atoms' charges, and gives any maximum of the density on a bond between two like atoms of a non-metal or metalloid to those atoms.", "Electrons between the atoms, as in an electride, count as an atom's unless the density has a maximum there.", "The remaining notes are on the crystal's structure and ground state.", "r²SCAN puts the magnetic metals Cr, Fe and Co too low in energy beside many of their compounds, so one that has been made can seem unstable, most of all where that element is among its competing phases.", "r²SCAN can give a metal moments that are too large, or that the real one lacks, and can choose the wrong order."], "caution": "The crystal's structure or ground state is in some doubt; see the notes after the results.", "structure": {"cell": {"a": 5.205, "c": 13.212}, "sites": [["Zr", "6c", 0, 0, 0.3739], ["Mo", "9d", 0.5, 0, 0.5], ["Co", "3a", 0, 0, 0]], "relaxed_in": "r²SCAN", "starting_structure": "a calculated one from the Alexandria database"}, "values": {"mean_charges_e": {"Zr": 1.41, "Mo": -0.65, "Co": -0.86}, "mean_basin_volumes_Å3": {"Zr": 14.7, "Mo": 19.3, "Co": 16.0}}, "ground_state": {"method": "r²SCAN", "program": "our DFT code", "energy_above_hull_meV_per_atom": 83, "magnetic_order": "antiferromagnetic"}, "notes_on_the_results": {"notes": ["The remaining notes are on the crystal's structure and ground state.", "Another structure of this formula, one from the Materials Project in space group P6_3/mmc, lies 6 meV per atom below the crystal.", "In its magnetic order, a distortion strains the crystal by up to 0.3%, which is averaged out in the structure that is given."]}, "run_times": {"this_property": ["Our DFT code, r²SCAN single point with Bader charges (12 atoms, 512 k-points, spin-polarised): 3.0 min on 16 vCPUs (Intel Xeon)."]}}